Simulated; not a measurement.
{"formula": "HgHI", "space_group": "C2", "property": "spin–orbit splittings at the band edges", "method": {"name": "r²SCAN with spin–orbit coupling", "program": "dft", "known_error": "In our tests on 11 semiconductors with no atom heavier than tellurium, r²SCAN's split-off energies were typically 5% under the measured ones (in Carrier and Wei, arXiv:cond-mat/0403409), while its gaps are usually too narrow, and its spin splittings have had only one test against measurement (Sakano et al., arXiv:1205.3005)."}, "notes": ["The bands, and so the gap, were made self-consistent with spin–orbit coupling, with no atom moved.", "Coordinates of k are in the reciprocal axes of the conventional cell.", "The remaining notes are on the crystal's structure and ground state.", "The gap in r²SCAN+rVV10 is typically 20 to 30% too narrow, by our tests.", "With spin–orbit coupling a gap in r²SCAN+rVV10 is usually too narrow, so it needn't be nearer the real one than the gap without."], "structure": {"cell": {"a": 4.304, "b": 7.372, "c": 11.262, "beta": 91.26}, "sites": [["Hg", "4c", 0.0689, 0, 0.3874], ["H", "4c", 0.0739, 0.0036, 0.0178], ["I", "4c", 0.0142, 0.6635, 0.2364]], "relaxed_in": "r²SCAN+rVV10", "starting_structure": "a calculated one from the Open Quantum Materials Database"}, "values": {"r²SCAN_gap_without_the_coupling_eV": 2.24, "r²SCAN_gap_with_the_coupling_eV": 2.02, "valence_top_at": "near k = (0.06, 0, −0.06)", "conduction_bottom_at": "near k = (0.51, 0.46, −0.49)", "valence_spin_splitting_meV": 35, "valence_spin_splitting_coefficient_α_eV_Å": 0.23, "conduction_spin_splitting_meV": 54, "conduction_spin_splitting_coefficient_α_eV_Å": 0.66}, "ground_state": {"method": "r²SCAN+rVV10", "program": "dft", "energy_above_hull_meV_per_atom": 41, "magnetic_order": "none"}, "notes_on_the_results": {"notes": ["Without the coupling, neither edge is a threefold level that lies clear of the other bands, so no split-off energy is given.", "Spins at the valence edge: the band's two branches lie 35 meV apart. The edge lies 0.086 Å⁻¹ from Γ, where time reversal makes them meet, and 8.0 meV higher than the band there. Near Γ they part by 2αk, with a linear coefficient α of 0.23 eV Å roughly across [1 0 3] and next to nothing along it. The spins turn the opposite way to k as k goes round the point, in Dresselhaus's pattern. Their component along any one axis makes up at most 84% of their squared length, with each direction of k weighted by its splitting squared. But the spin–orbit field that splits the branches keeps less to one axis than the spins do, since they follow it more fully along some axes than along others. The field's share, which is the largest α² over the sum of α² along α's three principal axes, is 54%, and counts as the overall share. Rashba's pattern makes up 3% of the spins' squared length, with the same weights.", "Spins at the conduction edge: the band's two branches lie 54 meV apart. The edge lies 0.042 Å⁻¹ from the zone-boundary point k = (0.5, 0.5, −0.5), where time reversal makes them meet, and 11 meV lower than the band there. Near that point they part by 2αk, with a linear coefficient α of 0.66 eV Å roughly along [1 1 0], 0.09 along [0 0 1], and next to nothing at right angles to both. The spins keep mostly to one axis, along [3 −1 2]. Their component along it makes up 98% of their squared length, with each direction of k weighted by its splitting squared. The points that are equivalent to it, or nearly, have other axes, and over them all the share is 91%. Rashba's pattern makes up 61% of the spins' squared length, with the same weights.", "The remaining notes are on the crystal's structure and ground state.", "The crystal's relaxation began in space group P1 with 6 atoms in the primitive cell, and ended within 0.03 Å of the higher symmetry of space group C2."]}, "run_times": {"this_property": ["r²SCAN single point, 2 runs (6 atoms): 13 s (60 k-points) and 36 s (243 k-points) on 4 vCPUs (Intel Xeon).", "r²SCAN single point with band energies, 3 runs (6 atoms, 60 k-points): from 17 s (bands at 15 k-points) to 47 s (bands at 166 k-points) on 4 vCPUs (Intel Xeon), summing to 87 s.", "r²SCAN+SOC single point with band energies (6 atoms, 60 k-points, with a search for the band edges over many further k-points): 73 s on 16 vCPUs (Intel Xeon).", "Together these used 29 vCPU-minutes."]}}